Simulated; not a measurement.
{"formula": "Pb2VO2(SeO3)2Cl", "space_group": "P2_1", "property": "relaxed structure and ground state", "method": {"name": "RPBE", "program": "dft", "in_general": "The crystal is relaxed with density functional theory in a plane-wave PAW code, using RPBE, a GGA functional, with spin. DFT starts from a learned potential's guess (PET-MAD or PET-OMat) where that lies near the starting structure, and from the starting structure too where the guess goes far. A few collinear magnetic orders are tried wherever a moment survives, and the relaxation keeps the starting symmetry unless such an order lowers it. All this is at 0 K, for perfectly ordered crystals, without zero-point energy, spin–orbit coupling, a Hubbard U or long-range dispersion forces.", "caveats": ["Spin–orbit coupling, which is left out, may narrow this gap. In our tests on 186 insulators with lead, pooled over methods from PBE and r²SCAN to hybrids and G₀W₀, it took 0.3 eV off the gap in the median, and up to 1.4."]}, "values": {"volume_Å3_per_atom": 19.76, "density_g_per_cm3": 4.72, "formation_energy_eV_per_atom": -1.224, "band_gap_eV": 1.61, "least_direct_gap_eV": 1.82, "magnetic_order": "none"}, "structure": {"cell": {"a": 9.169, "b": 5.484, "c": 12.167, "beta": 115.29}, "sites": [["Pb", "2a", 0.2086, 0.0435, 0.1733], ["Pb", "2a", 0.3, 0.5, 0.4589], ["V", "2a", 0.3514, 0.4209, 0.9463], ["Se", "2a", 0.1259, 0.9041, 0.8388], ["Se", "2a", 0.5143, 0.4541, 0.2908], ["Cl", "2a", 0.1427, 0.9494, 0.4168], ["O", "2a", 0.0798, 0.4079, 0.2125], ["O", "2a", 0.1828, 0.1366, 0.9469], ["O", "2a", 0.1688, 0.6429, 0.9324], ["O", "2a", 0.3681, 0.3764, 0.1492], ["O", "2a", 0.3094, 0.408, 0.8035], ["O", "2a", 0.4305, 0.6915, 0.3384], ["O", "2a", 0.4711, 0.221, 0.3711], ["O", "2a", 0.5034, 0.1425, 0.9981]], "relaxed_in": "RPBE", "starting_structure": "a measured one from the Crystallography Open Database", "before_relaxation": {"space_group": "P2_1", "cell": {"a": 8.333, "b": 5.317, "c": 10.71, "beta": 111.7}, "sites": [["Pb", "2a", 0.1767, 0, 0.1829], ["Pb", "2a", 0.2927, 0.458, 0.5025], ["V", "2a", 0.3467, 0.4774, 0.9432], ["Se", "2a", 0.125, 0.9668, 0.808], ["Se", "2a", 0.4919, 0.4532, 0.2748], ["Cl", "2a", 0.1195, 0.9442, 0.4466], ["O", "2a", 0.0885, 0.4186, 0.2591], ["O", "2a", 0.1312, 0.2324, 0.8981], ["O", "2a", 0.174, 0.7419, 0.9349], ["O", "2a", 0.3269, 0.3834, 0.1282], ["O", "2a", 0.3293, 0.5123, 0.7878], ["O", "2a", 0.424, 0.7131, 0.3324], ["O", "2a", 0.4433, 0.233, 0.3738], ["O", "2a", 0.4784, 0.1561, 0.9692]]}}, "measured": ["The calculation began from the structure of COD 4340646 (Cao et al., Inorganic Chemistry, 2014, doi:10.1021/ic501548m)."], "notes_on_the_results": {"notes": ["Relaxed Pb₂VO₂(SeO₃)₂Cl: space group P2_1, 28 atoms in the primitive cell, 19.76 Å³ per atom, 4.72 g/cm³", "Neighbours: Pb1 has 6 O at 2.43 to 3.18 Å and 1 Cl at 3.31 Å [1 more O at 3.55 Å]. Pb2 has 5 O at 2.49 to 3.14 Å and 2 Cl at 2.79 and 3.29 Å. V has 6 O (2 at 1.61 to 1.71 and 4 at 1.98 to 2.42 Å, the nearest two 104° apart) [VO₆ octahedron, uneven bonds, angles 70 to 104°]. Se1 and Se2 have 3 O at 1.72 to 1.77 Å [SeO₃ trigonal pyramid]. Cl has 3 Pb (1 at 2.79, 1 at 3.29 and 1 at 3.31 Å). O1 and O6 have 1 Se at 1.72 to 1.73 Å and 2 Pb (1 at 2.47 to 2.49 and 1 at 2.85 to 2.90 Å). O2 and O4 have 1 Se at 1.72 to 1.74 Å, 1 V at 2.20 to 2.42 Å and 1 Pb at 2.43 to 2.71 Å. O3 has 1 Se at 1.77 Å and 1 V at 2.02 Å (Se–O–V 119°). O5 has 1 V at 1.61 Å. O7 has 1 Se at 1.75 Å and 3 Pb (1 at 2.54, 1 at 2.72 and 1 at 2.75 Å). O8 has 2 V at 1.71 and 1.98 Å (174° apart). The shortest Pb–Se distance is 3.40 Å and V–V 3.69 Å.", "DFT ends in this structure both from the starting structure and from a learned potential's guess.", "Formation energy: −1.224 eV per atom, from fcc Pb (space group Fm-3m), bcc V (space group Im-3m), trigonal Se (space group P3_121), Cl₂ molecules and O₂ molecules.", "Magnetism: no moments survive from a start with parallel spins.", "Band gap (RPBE): 1.61 eV, indirect, from a point near k = (0, 0.44, 0) to Γ. The least direct gap is 1.82 eV, at the zone-boundary point k = (0, 0, 0.5). Spin–orbit coupling, which is left out, may narrow this gap. In our tests on 186 insulators with lead, pooled over methods from PBE and r²SCAN to hybrids and G₀W₀, it took 0.3 eV off the gap in the median, and up to 1.4. Here k is in the reciprocal axes of the conventional cell."]}, "run_times": {"this_calculation": ["The learned potential PET-OMat, first guess at the structure, which DFT may not use (28 atoms): 10 s on 4 vCPUs (Intel Xeon).", "RPBE single point, 2 runs (28 atoms, 24 k-points, spin-polarised): 30 to 51 s each on 4 vCPUs.", "RPBE single point (28 atoms, 72 k-points): 18 s on 16 vCPUs (AMD EPYC).", "RPBE relaxation, 2 runs (28 atoms): 23 s (18 k-points, 2 steps) and 54 s (24 k-points, 21 steps) on 16 vCPUs.", "RPBE relaxation, 2 runs (28 atoms, 12 k-points): 28 s (2 steps) and 57 s (14 steps) on 4 vCPUs (Intel Xeon).", "RPBE single point with band energies, 2 runs (28 atoms, 18 k-points): 27 s (bands at 26 k-points) and 36 s (bands at 55 k-points) on 16 vCPUs.", "RPBE single point with band energies (28 atoms, 18 k-points, bands at 8 k-points): 32 s on 4 vCPUs (AMD EPYC).", "Together these used 56 vCPU-minutes."]}}